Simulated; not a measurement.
{"formula": "MoF3", "space_group": "Pm-3m", "property": "magnetic ground state among collinear orders", "method": {"name": "r²SCAN+U (U = 2.7 eV on Mo)", "program": "dft", "known_error": "On oxides and halides with a U in our tests, it told rightly whether a magnet has a net moment or is an antiferromagnet in 158 of 184, missed measured ordered moments by 0.3 μB on average, and gave an order to 10 of 11 that really have none. Its competing phases and elements may have used one too. Put on one zero, their energies agreed within 0.13 meV per atom in nine of ten, but about one magnetic run in fifty ended in another state."}, "notes": ["The moments are spins alone, and a site's is that within a sphere whose radius is about 0.4 of its atom's shortest bond. That holds only a third to three quarters of a 4d or 5d ion's spin.", "A real form can lie above another if it is made at high pressure or temperature. DFT can also misrank two forms, as r²SCAN puts rutile above anatase, and hcp Co above bcc.", "The gap in r²SCAN+U may be too narrow, but a U on Mo or W can also open a gap in a crystal that is really a metal."], "caution": "Some of these results are doubtful; see the notes after them.", "structure": {"cell": {"a": 4.11}, "sites": [["Mo", "1a", 0, 0, 0], ["F", "3d", 0.5, 0, 0]], "relaxed_in": "r²SCAN+U (U = 2.7 eV on Mo)", "starting_structure": "a calculated one from the Materials Project"}, "values": {"magnetic_order": "antiferromagnetic", "kind_of_order_is_decided_in_this_method": true, "net_moment_μB_per_formula_unit": 0.0, "site_moments_μB": {"Mo": [1.74, -1.74]}, "list_of_orders": [{"order": "the ground state's order (spins opposed in all of the Mo–Mo pairs at 4.12 Å)", "energy_meV_per_magnetic_atom": -89}, {"order": "spins opposed in 2/3 of the Mo–Mo pairs at 4.12 Å", "energy_meV_per_magnetic_atom": -60}, {"order": "spins opposed in 1/3 of the Mo–Mo pairs at 4.12 Å", "energy_meV_per_magnetic_atom": -30}, {"order": "parallel spins", "energy_meV_per_magnetic_atom": 0}]}, "ground_state": {"method": "r²SCAN+U", "program": "dft", "energy_above_hull_meV_per_atom": 28}, "notes_on_the_results": {"notes": ["By their coarse meshes of k-points, the list's energies can be several meV off.", "The crystal lies 28 meV per atom above another structure of this formula, a measured one (COD 4124659) in space group R-3c.", "Spins are opposed in all of the Mo–Mo pairs at 4.11 Å and in none at 5.81 Å. The spins form alternating (111) layers, 2.4 Å apart. The pairs that F bridges at over 140° are Mo–F–Mo at 4.11 Å (180°), all opposed.", "This is the lowest state found from five collinear starts. The list's distances and energies, per Mo, are from rougher runs with fewer k-points, on the structure relaxed from parallel spins. With the two compared states relaxed and with the full k-points, this state lies 91 meV per Mo below parallel spins. The list leaves out the state without moments, which lies at +3040."]}}